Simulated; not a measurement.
{"formula": "PbPuCl6", "space_group": "R-3", "property": "effective masses", "method": {"name": "r²SCAN+rVV10 without spin–orbit coupling or phonons, as the bare bands' conductivity masses, averaged over each edge's carriers at 300 K", "program": "The DFT code and BoltzTraP2 26.3.1", "known_error": "We have no test on magnets or on bands as narrow as its electrons', whose masses depend strongly on the functional, and whose real carriers often hop as small polarons."}, "notes": ["A carrier's mass is the harmonic mean over directions.", "The distance to the next band is the least at one k-point, among the states within 0.1 eV of the edge.", "A density-of-states mass is that of one band with both spins which would hold as many carriers.", "The moments are held in their order, which a real crystal may have lost at 300 K. Another order, even of nearly the same energy, can halve or double a heavy mass.", "In reality an actinide's 5f bands are much changed by spin–orbit coupling and by correlation, which are left out, so the figures for any edge that is made of them are only a rough guide.", "Coordinates of k are in the reciprocal axes of the conventional cell.", "The remaining notes are on the crystal's structure and ground state.", "A partly filled 5f shell has several states in r²SCAN, and a calculation can end in one that is up to 0.1 eV per atom above the lowest, with another gap and another ranking of the magnetic orders.", "r²SCAN puts the filled 5f levels of plutonium too high and the empty ones too low, so the real gap may be much wider than r²SCAN's, as it was by 1.5 to 2 eV in our tests of three dioxides.", "r²SCAN+rVV10 can choose the wrong magnetic order, or give one to a crystal that really has none."], "caution": "Some of these results are doubtful; see the notes after them.", "structure": {"cell": {"a": 6.546, "c": 19.057}, "sites": [["Pb", "3a", 0, 0, 0], ["Pu", "3b", 0, 0, 0.5], ["Cl", "18f", 0.0298, 0.3342, 0.4192]], "relaxed_in": "r²SCAN+rVV10", "starting_structure": "a calculated one from the Open Quantum Materials Database"}, "values": {"electron_mass_mₑ": 31, "electron_masses_by_direction_mₑ": {"in the ab plane": 38, "along c": 23}, "electron_density_of_states_mass_mₑ": 15, "effective_density_of_conduction_states_at_300_K_per_cm3": 1.5e+21, "conduction_bottom_at": "zone-boundary point k = (0, 0.5, 1)", "distance_to_the_next_conduction_band_of_its_spin_eV": 0.31, "distance_to_the_conduction_bottom_of_the_other_spin_eV": 1.06, "hole_mass_mₑ": 1.6, "hole_masses_by_direction_mₑ": {"in the ab plane": 1.4, "along c": 2.2}, "hole_density_of_states_mass_mₑ": 0.94, "effective_density_of_valence_states_at_300_K_per_cm3": 2.3e+19, "valence_top_at": "zone-boundary point k = (0, 0, 1.5)", "distance_to_the_next_valence_band_of_its_spin_eV": 0.47, "distance_to_the_valence_top_of_the_other_spin_eV": 0.49}, "ground_state": {"method": "r²SCAN+rVV10", "program": "dft", "energy_above_hull_meV_per_atom": 39, "magnetic_order": "ferromagnetic", "kind_of_order_is_decided_in_this_method": false}, "notes_on_the_results": {"notes": ["The gap of these bands, 0.88 eV, is well under HSE06's, 2.07, so their edges may be other states than the real ones, or have other shapes.", "The remaining notes are on the crystal's structure and ground state.", "The ground state's moments on plutonium are the spins alone, without the orbital moments that spin–orbit coupling brings. The real moments on plutonium, and their order, may be quite different, or they may vanish.", "The magnetic order is undecided, since the lowest states are too close to rank with confidence.", "The gap depends on the order: in r²SCAN+rVV10 and on the same k-points, another state, with opposed spins and no net moment, has a gap that is 0.12 eV wider."]}, "run_times": {"this_property": ["r²SCAN+rVV10 single point with band energies, 5 runs (8 atoms, 200 k-points, spin-polarised): from 31 s (bands at 67 k-points) to 79 s (bands at 320 k-points) on 16 vCPUs, summing to 3.8 min.", "BoltzTraP2, band interpolation and Boltzmann transport (8 atoms, 6 bands, 323 irreducible k-points): 5 s on 4 vCPUs (AMD EPYC).", "Together these used 61 vCPU-minutes."]}}